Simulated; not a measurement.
{"formula": "Bi(HSeO3)(SeO3)", "space_group": "Cmc2_1", "property": "refractive index and optical absorption", "method": {"name": "r²SCAN with spin–orbit coupling, by independent particles, with the shift that would give HSE06's gap without the coupling, and without excitons, local fields or phonons", "program": "dft", "known_error": "In our tests it missed 15 measured gaps of compounds of Tl, Pb or Bi by 0.4 eV on average, mostly too low, and eight refractive indices were 4% too high."}, "notes": ["Each transition is smeared by 0.1 eV, which limits how well an onset is placed.", "Local fields would lower the index and the absorption most for light polarised perpendicular to its layers. In our tests on four layered semiconductors, that index less the one within the layers was 0.2 to 0.6 too high, so a large birefringence may be half the real one, and a small one many times too small or of the wrong sign.", "The remaining notes are on the crystal's structure and ground state.", "Without spin–orbit coupling, a wide gap in r²SCAN+rVV10 of an oxide of Bi is typically within about 10% of the measured edge of absorption.", "With spin–orbit coupling a gap in r²SCAN+rVV10 is usually too narrow, so it needn't be nearer the real one than the gap without."], "caution": "The crystal's structure or ground state is in some doubt; see the notes after the results.", "values": {"refractive_index_at_long_wavelengths": 1.88, "electronic_permittivity": 3.54, "refractive_index_at_589_nm": 1.93, "refractive_index_at_589_nm_by_polarisation": {"along a": 2.01, "along b": 1.85, "along c": 1.91}, "birefringence_at_long_wavelengths": 0.144, "birefringence_at_589_nm": 0.161, "abbe_number": 26, "onset_of_direct_absorption_at_1_per_μm_eV": 4.76, "onset_above_band_gap_eV": 0.22, "onset_of_direct_absorption_at_10_per_μm_eV": 4.99, "direct_absorption_at_589_nm_per_μm": 0, "efficiency_of_an_ideal_solar_cell_0.5_μm_thick_by_direct_absorption_percent": 0.0}, "structure": {"cell": {"a": 5.704, "b": 6.706, "c": 17.17}, "sites": [["Bi", "4a", 0, -0.0634, 0], ["H", "4a", 0, 0.2844, 0.2859], ["Se", "4a", 0, 0.3576, 0.1072], ["Se", "4a", 0, 0.5528, 0.3684], ["O", "4a", 0, 0.2602, 0.0119], ["O", "4a", 0, 0.4268, 0.2756], ["O", "8b", 0.2289, 0.4317, 0.4084], ["O", "8b", 0.2296, 0.4848, 0.5952]], "relaxed_in": "r²SCAN+rVV10", "starting_structure": "a calculated one from the Materials Cloud three-dimensional crystals database, as copied in the data set Massive Atomic Diversity"}, "ground_state": {"method": "r²SCAN+rVV10", "program": "dft", "energy_above_hull_meV_per_atom": 49, "magnetic_order": "none"}, "notes_on_the_results": {"notes": ["Every transition is moved up by 0.91 eV, which without the coupling would make the least direct gap 5.22 eV, as in HSE06. The coupling narrows r²SCAN's least direct gap by 0.51 eV, to 3.79 eV, which the shift makes 4.70 eV. It narrows r²SCAN's band gap by 0.53 eV, and the same change turns the 5.08 eV in HSE06 into 4.55 eV.", "Some polarisation reaches 1 per μm at 4.70 eV, and at 4.83 eV all of them do, a spread of 0.13 eV. By axis, it is first reached at 4.83 eV along a, 4.70 eV along b and 4.83 eV along c.", "Up to 12 eV, the mean ε₂, smoothed by 0.1 eV, has peaks of 3.1 at 5.5 eV and 4.5 at 7.1 eV.", "Without the coupling, by the same functional and shift, absorption would reach 1 per μm at 5.22 eV, which is 0.14 eV above its band gap of 5.08 eV; the index at 589 nm would be 1.90; the Abbe number would be 30.0; a film's efficiency would be 0.0%.", "The remaining notes are on the crystal's structure and ground state.", "The crystal's relaxation moved far from the starting structure.", "Another structure of this formula, in space group Cc, lies 22 meV per atom below the crystal."]}, "run_times": {"this_property": ["r²SCAN single point, 2 runs (20 atoms): 14 s (32 k-points) and 42 s (144 k-points) on 4 vCPUs (AMD EPYC).", "r²SCAN single point with band energies (20 atoms, 32 k-points, bands at 58 k-points): 14 s on 16 vCPUs (AMD EPYC).", "r²SCAN single point with band energies (20 atoms, 32 k-points, bands at 11 k-points): 19 s on 4 vCPUs (AMD EPYC).", "HSE06 single point with band energies (20 atoms, 30 k-points, bands at 5 k-points): 28 s on 16 vCPUs (AMD EPYC).", "r²SCAN+SOC single point with band energies (20 atoms, 32 k-points, with a search for the band edges over many further k-points): 20 s on 16 vCPUs (AMD EPYC).", "r²SCAN+SOC single point with independent-particle optics (20 atoms, 50 k-points, 1,350-point k-mesh for the optics, 302 bands): 12 min on 16 vCPUs (AMD EPYC).", "r²SCAN single point with independent-particle optics (20 atoms, 50 k-points, 1,350-point k-mesh for the optics, 151 bands): 2.2 min on 16 vCPUs (AMD EPYC).", "r²SCAN single point with independent-particle optics (20 atoms, 50 k-points, 151 bands, k·p interpolation between the k-points): 1.8 min on 4 vCPUs (AMD EPYC).", "Together these used 4.2 vCPU-hours."]}}